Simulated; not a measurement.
{"series": "Ions by the loss of hfac from Pd(hfac)X, in the gas", "what_changes": "the ligand X", "about": "These values are gathered from the members' own records, and the series may have further members that aren't given here. A pair of members is compared in the methods that have both. The methods disagree on it if two put it in opposite orders, each by more than any stated margin, and it's otherwise too close to tell if one is within that margin. Signs are counted likewise. A percentage is null where the mean size is within the margin. Agreement between methods doesn't show that they're right.", "quantities": [{"quantity": "the threshold at 0 K of dissociative attachment, with the electron on what is lost, in eV", "methods_and_checks": ["A threshold is the least energy that an electron has to bring for the parts at rest, with no barrier or resonance calculated, and a negative one means that the step gives out energy. Single points in PySCF, in a triple-zeta basis with diffuse functions (quadruple zeta for CCSD(T)), on ωB97X-D3(BJ) structures, with a shared spin–orbit shift and, unless the value is vertical, zero-point energy. A member may never have been made. Each ion has the lowest form that any start reached. Other isomers weren't searched for, and may lie lower. Thresholds of attachment aren't checked against measurements."], "members": [{"member": "e⁻ + PdH(hfac) → PdH + hfac⁻ (X = H)", "ωB97M-V": -1.29, "PBE0-D3(BJ)": -1.22, "r²SCAN-D4": -0.97, "B2GP-PLYP-D3(BJ)": -1.11}, {"member": "e⁻ + PdF(hfac) → PdF + hfac⁻ (X = F)", "ωB97M-V": -1.37, "PBE0-D3(BJ)": -1.13, "r²SCAN-D4": -0.74, "B2GP-PLYP-D3(BJ)": -1.2}, {"member": "e⁻ + Pd(NH2)(hfac) → Pd(NH2) + hfac⁻ (X = NH2, amido)", "ωB97M-V": -0.96, "PBE0-D3(BJ)": -0.82, "r²SCAN-D4": -0.54, "B2GP-PLYP-D3(BJ)": -0.72}, {"member": "e⁻ + Pd(OH)(hfac) → Pd(OH) + hfac⁻ (X = OH, hydroxo)", "ωB97M-V": -1.16, "PBE0-D3(BJ)": -0.97, "r²SCAN-D4": -0.63, "B2GP-PLYP-D3(BJ)": -0.98}, {"member": "e⁻ + Pd(hfac)2 → Pd(hfac) + hfac⁻ (X = hfac, hexafluoroacetylacetonato)", "ωB97M-V": -0.68, "PBE0-D3(BJ)": -0.49, "r²SCAN-D4": -0.13, "B2GP-PLYP-D3(BJ)": -0.5}], "agreement": {"margin": 0.05, "all methods": {"on_each_member's_sign": {"agree": 5, "disagree": 0}, "on_each_pair's_order": {"agree": 9, "disagree": 1}}, "PBE0-D3(BJ) against ωB97M-V": {"on_each_member's_sign": {"agree": 5, "disagree": 0}, "on_each_pair's_order": {"agree": 9, "disagree": 1}, "mean_difference": 0.166, "mean_absolute_difference_as_percent_of_the_mean_size": 15.2, "mean_absolute_difference_in_changes_between_members_as_percent_of_their_mean_size": 22.8}, "r²SCAN-D4 against ωB97M-V": {"on_each_member's_sign": {"agree": 5, "disagree": 0}, "on_each_pair's_order": {"agree": 9, "disagree": 1}, "mean_difference": 0.49, "mean_absolute_difference_as_percent_of_the_mean_size": 44.9, "mean_absolute_difference_in_changes_between_members_as_percent_of_their_mean_size": 43.9}, "B2GP-PLYP-D3(BJ) against ωB97M-V": {"on_each_member's_sign": {"agree": 5, "disagree": 0}, "on_each_pair's_order": {"agree": 10, "disagree": 0}, "mean_difference": 0.19, "mean_absolute_difference_as_percent_of_the_mean_size": 17.4, "mean_absolute_difference_in_changes_between_members_as_percent_of_their_mean_size": 8.2}}}, {"quantity": "the threshold at 0 K of dissociative ionisation, in eV", "methods_and_checks": ["A threshold is the least energy that an electron has to bring for the parts at rest, with no barrier or resonance calculated, and a negative one means that the step gives out energy. Single points in PySCF, in a triple-zeta basis with diffuse functions (quadruple zeta for CCSD(T)), on ωB97X-D3(BJ) structures, with a shared spin–orbit shift and, unless the value is vertical, zero-point energy. A member may never have been made. Each ion has the lowest form that any start reached. Other isomers weren't searched for, and may lie lower. The check that follows covers only the members that are marked as within it. On 16 measured thresholds of dissociative ionisation (of halomethanes, three hydrides and three carbonyls), ωB97M-V is off by a mean of 0.25 eV (2.1%), which passes the limit of 3% that was set beforehand, as do its trends."], "members": [{"member": "e⁻ + PdH(hfac) → PdH⁺ + hfac + 2 e⁻ (X = H)", "ωB97M-V": 11.26, "PBE0-D3(BJ)": 11.5, "r²SCAN-D4": 11.9, "B2GP-PLYP-D3(BJ)": 11.67}, {"member": "e⁻ + Pd(NH2)(hfac) → Pd(NH2)⁺ + hfac + 2 e⁻ (X = NH2, amido)", "ωB97M-V": 10.79, "PBE0-D3(BJ)": 10.9, "r²SCAN-D4": 11.29, "B2GP-PLYP-D3(BJ)": 11.25}, {"member": "e⁻ + Pd(OH)(hfac) → Pd(OH)⁺ + hfac + 2 e⁻ (X = OH, hydroxo)", "ωB97M-V": 11.79, "PBE0-D3(BJ)": 11.86, "r²SCAN-D4": 12.13, "B2GP-PLYP-D3(BJ)": 12.37}, {"member": "e⁻ + Pd(hfac)2 → Pd(hfac)⁺ + hfac + 2 e⁻ (X = hfac, hexafluoroacetylacetonato)", "ωB97M-V": 12.22, "PBE0-D3(BJ)": 12.19, "r²SCAN-D4": 12.29, "B2GP-PLYP-D3(BJ)": 12.5}], "agreement": {"margin": 0.05, "all methods": {"on_each_member's_sign": {"agree": 4, "disagree": 0}, "on_each_pair's_order": {"agree": 6, "disagree": 0}}, "PBE0-D3(BJ) against ωB97M-V": {"on_each_member's_sign": {"agree": 4, "disagree": 0}, "on_each_pair's_order": {"agree": 6, "disagree": 0}, "mean_difference": 0.0975, "mean_absolute_difference_as_percent_of_the_mean_size": 1.0, "mean_absolute_difference_in_changes_between_members_as_percent_of_their_mean_size": 17.6}, "r²SCAN-D4 against ωB97M-V": {"on_each_member's_sign": {"agree": 4, "disagree": 0}, "on_each_pair's_order": {"agree": 6, "disagree": 0}, "mean_difference": 0.388, "mean_absolute_difference_as_percent_of_the_mean_size": 3.4, "mean_absolute_difference_in_changes_between_members_as_percent_of_their_mean_size": 38.8}, "B2GP-PLYP-D3(BJ) against ωB97M-V": {"on_each_member's_sign": {"agree": 4, "disagree": 0}, "on_each_pair's_order": {"agree": 6, "disagree": 0}, "mean_difference": 0.433, "mean_absolute_difference_as_percent_of_the_mean_size": 3.8, "mean_absolute_difference_in_changes_between_members_as_percent_of_their_mean_size": 19.7}}}, {"quantity": "the threshold at 0 K of dissociative attachment, with the electron on what remains, in eV", "methods_and_checks": ["A threshold is the least energy that an electron has to bring for the parts at rest, with no barrier or resonance calculated, and a negative one means that the step gives out energy. Single points in PySCF, in a triple-zeta basis with diffuse functions (quadruple zeta for CCSD(T)), on ωB97X-D3(BJ) structures, with a shared spin–orbit shift and, unless the value is vertical, zero-point energy. A member may never have been made. Each ion has the lowest form that any start reached. Other isomers weren't searched for, and may lie lower. Thresholds of attachment aren't checked against measurements."], "members": [{"member": "e⁻ + PdH(hfac) → PdH⁻ + hfac (X = H)", "ωB97M-V": 1.71, "PBE0-D3(BJ)": 1.63, "r²SCAN-D4": 1.76, "B2GP-PLYP-D3(BJ)": 1.75}, {"member": "e⁻ + Pd(NH2)(hfac) → Pd(NH2)⁻ + hfac (X = NH2, amido)", "ωB97M-V": 2.03, "PBE0-D3(BJ)": 2.08, "r²SCAN-D4": 2.23, "B2GP-PLYP-D3(BJ)": 2.03}, {"member": "e⁻ + Pd(OH)(hfac) → Pd(OH)⁻ + hfac (X = OH, hydroxo)", "ωB97M-V": 1.66, "PBE0-D3(BJ)": 1.78, "r²SCAN-D4": 1.96, "B2GP-PLYP-D3(BJ)": 1.65}, {"member": "e⁻ + Pd(hfac)2 → Pd(hfac)⁻ + hfac (X = hfac, hexafluoroacetylacetonato)", "ωB97M-V": 1.53, "PBE0-D3(BJ)": 1.78, "r²SCAN-D4": 2.18, "B2GP-PLYP-D3(BJ)": 1.74}], "agreement": {"margin": 0.05, "all methods": {"on_each_member's_sign": {"agree": 4, "disagree": 0}, "on_each_pair's_order": {"agree": 2, "disagree": 3, "too_close_to_tell": 1}}, "PBE0-D3(BJ) against ωB97M-V": {"on_each_member's_sign": {"agree": 4, "disagree": 0}, "on_each_pair's_order": {"agree": 3, "disagree": 1, "too_close_to_tell": 2}, "mean_difference": 0.085, "mean_absolute_difference_as_percent_of_the_mean_size": 7.2, "mean_absolute_difference_in_changes_between_members_as_percent_of_their_mean_size": 68.4}, "r²SCAN-D4 against ωB97M-V": {"on_each_member's_sign": {"agree": 4, "disagree": 0}, "on_each_pair's_order": {"agree": 2, "disagree": 2, "too_close_to_tell": 2}, "mean_difference": 0.3, "mean_absolute_difference_as_percent_of_the_mean_size": 17.3, "mean_absolute_difference_in_changes_between_members_as_percent_of_their_mean_size": 122.6}, "B2GP-PLYP-D3(BJ) against ωB97M-V": {"on_each_member's_sign": {"agree": 4, "disagree": 0}, "on_each_pair's_order": {"agree": 3, "disagree": 1, "too_close_to_tell": 2}, "mean_difference": 0.06, "mean_absolute_difference_as_percent_of_the_mean_size": 3.8, "mean_absolute_difference_in_changes_between_members_as_percent_of_their_mean_size": 45.2}}}]}